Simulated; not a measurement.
{"formula": "ZnC2O4", "space_group": "P2_1/c", "property": "surface energy and band edges", "of": {"face": "(0 1 1)", "termination": "O, with O at 0.13 Å and C at 0.64 Å beneath it as cut"}, "method": {"name": "r²SCAN on a slab, with HSE06 for the band edges that are marked so", "program": "dft", "known_error": "In our tests on ten faces, ionisation energies were on average 0.4 eV off in HSE06 and 0.8 in r²SCAN, and up to 1.1 and 1.7 too low (MgO), and seven faces' affinities 0.3 and 0.4 eV off on average, and up to 0.9 and 1.2; the surface energy is untested."}, "notes": ["The band edges are the crystal's own, and leave out the face's states in the gap.", "The cut breaks 5.1 Zn–O (2.30 Å) bonds per nm², for the two new faces together.", "The slab is bare and stoichiometric. A learned potential (PET-OMat) chose its cut and starting positions, from which r²SCAN relaxed it, with its middle held. A reconstruction may have been missed.", "The remaining notes are on the crystal's structure and ground state.", "The gap in r²SCAN is typically 20 to 30% too narrow, by our tests."], "caution": "Some of these results are doubtful; see the notes after them.", "values": {"surface_energy_J_per_m2": 0.23, "ionisation_energy_eV": 7.85, "electron_affinity_eV": 4.12, "ionisation_energy_hse06_eV": 8.87, "electron_affinity_hse06_eV": 3.69, "gap_at_face_eV": 2.96, "filled_surface_states_above_valence_top_eV": 0.46, "empty_surface_states_below_conduction_bottom_eV": 0.3, "tensile_surface_stress_averaged_over_directions_N_per_m": 0.3, "outer_atoms_move_out_from_slab_middle_A": {"O": -0.01}}, "structure": {"cell": {"a": 5.331, "b": 5.118, "c": 6.132, "beta": 119.68}, "sites": [["Zn", "2a", 0, 0, 0], ["C", "4e", 0.4554, 0.1182, 0.9101], ["O", "4e", 0.2015, 0.2029, 0.8223], ["O", "4e", 0.3574, 0.7099, 0.6351]], "relaxed_in": "r²SCAN", "starting_structure": "a calculated one from the Materials Project", "slab": {"atoms": 70, "thickness_A": 18.5, "surface_cell": {"a": 5.33, "b": 7.74, "gamma": 72.7}}}, "ground_state": {"method": "r²SCAN", "program": "dft", "energy_above_hull_meV_per_atom": 81, "magnetic_order": "none"}, "notes_on_the_results": {"notes": ["The gap at the face isn't converged with thickness: a thinner slab's is at most 2.64 eV."]}, "run_times": {"this_property": ["The learned potential PET-OMat, first guess at the structure, which DFT may not use (14 atoms): 11 s on 4 vCPUs (AMD EPYC).", "The learned potential PET-OMat, screening and relaxations of candidate slabs, 3 runs (at most 128 atoms): from 2.5 min (1 face) to 18 min (15 faces) on 16 vCPUs (AMD EPYC), summing to 24 min.", "r²SCAN relaxation in a fixed cell, 6 runs (cell with vacuum, 6 steps): from 9 s (28 atoms, 16 k-points) to 24 s (42 atoms, 12 k-points) on 16 vCPUs, summing to 1.8 min.", "r²SCAN single point, 8 runs: from 10 s (14 atoms, 80 k-points) to 35 s (28 atoms, 16 k-points, cell with vacuum) on 4 vCPUs (Intel Xeon), summing to 3.0 min.", "r²SCAN single point, 4 runs (cell with vacuum): from 9 s (42 atoms, 16 k-points) to 31 s (70 atoms, 12 k-points) on 16 vCPUs, summing to 84 s.", "r²SCAN single point with band energies, 3 runs (cell with vacuum): from 16 s (42 atoms, 16 k-points, bands at 28 k-points) to 49 s (42 atoms, 16 k-points, bands at 38 k-points) on 16 vCPUs, summing to 1.7 min.", "r²SCAN single point with band energies, 2 runs (14 atoms, bands at 1 k-point): 8 s (36 k-points) and 10 s (48 k-points) on 4 vCPUs (Intel Xeon).", "HSE06 single point with band energies (14 atoms, 36 k-points, bands at 1 k-point): 10 s on 16 vCPUs (Intel Xeon).", "HSE06 single point, 3 runs (cell with vacuum): from 19 s (28 atoms, 9 k-points) to 53 s (42 atoms, 6 k-points) on 16 vCPUs, summing to 1.9 min.", "Together these used 8.4 vCPU-hours.", "These runs were for 3 cuts of its faces together."]}}